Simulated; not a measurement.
{"formula": "PbSnCl6", "space_group": "R-3", "property": "band gap", "method": {"name": "HSE06, without phonons or spin–orbit coupling, but for the values that name the coupling", "program": "dft", "known_error": "In our tests on 31 oxides and halides of Zn, Cd, Ga, In, Ge, Sn or Sb, HSE06's gap was nearly always narrower than the measured one, by 0.55 eV on average."}, "notes": ["HSE06's band edges were sought on its k-mesh, at points where the ground state's bands lie at or near their edges, and where its own levels pointed to a narrower gap. So a place that symmetry doesn't fix is usually taken from those bands, and is only rough.", "The change that spin–orbit coupling makes to the gap is from HSE06 made self-consistent with it.", "If this is a halide perovskite, its gap with the coupling is far too narrow: in our tests by 0.5 eV with germanium, and in static cubic cells by 1.1 to 2.1 with tin and 1.5 with lead.", "Coordinates of k are in the reciprocal axes of the conventional cell."], "structure": {"cell": {"a": 6.459, "c": 18.052}, "sites": [["Pb", "3a", 0, 0, 0], ["Sn", "3b", 0, 0, 0.5], ["Cl", "18f", 0.004, 0.3768, 0.0893]], "relaxed_in": "r²SCAN+rVV10", "starting_structure": "a calculated one from the Alexandria database"}, "values": {"band_gap_eV": 3.55, "gap_type": "indirect", "valence_top_at": "zone-boundary point k = (0, 0.5, 1)", "conduction_bottom_at": "zone-boundary point k = (0.5, 0, 0.5)", "least_direct_gap_eV": 3.74, "least_direct_gap_at": "near k = (0.34, 0.06, 0.38)", "band_gap_with_spin_orbit_eV": 3.44, "least_direct_gap_with_spin_orbit_eV": 3.62}, "ground_state": {"method": "r²SCAN+rVV10", "program": "dft", "energy_above_hull_meV_per_atom": 11, "band_gap_eV": 2.86, "band_gap_with_spin_orbit_eV": 2.77, "magnetic_order": "none"}, "run_times": {"this_property": ["HSE06 single point with band energies, 2 runs (8 atoms): 8 s (16 k-points, bands at 3 k-points) and 13 s (50 k-points, bands at 4 k-points) on 16 vCPUs (Intel Xeon).", "HSE06+SOC single point with band energies (8 atoms, 16 k-points, bands at 3 k-points): 26 s on 16 vCPUs (AMD EPYC).", "Together these used 13 vCPU-minutes."]}}